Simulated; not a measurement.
{"formula": "BaSrNi2P2", "space_group": "P-3m1", "property": "magnetic moments under pressure", "method": {"name": "r²SCAN, from cells of slightly less and more volume with the shape and atoms relaxed, at 0 K", "program": "dft", "known_error": "In our tests of r²SCAN on three strongly magnetic metals, the net moment's fall with pressure was within 12% of the measured one in two of them, but three times too small in YFe₂, and in 29 crystals whose d ln m/d ln V was 1 or more, another meta-GGA found no magnetic order in half, and typically differed by a factor of two in the rest."}, "caution": "The crystal's structure or ground state is in some doubt; see the notes after the results.", "structure": {"cell": {"a": 3.937, "c": 9.345}, "sites": [["Ba", "1a", 0, 0, 0], ["Sr", "1b", 0, 0, 0.5], ["Ni", "2d", "1/3", "2/3", 0.2588], ["P", "2d", "1/3", "2/3", 0.7382]], "relaxed_in": "r²SCAN", "starting_structure": "a calculated one from the Alexandria database"}, "values": {"log_moment_slope_with_log_volume": 3.81, "hydrostatic_bulk_modulus_GPa": 78.8}, "ground_state": {"method": "r²SCAN", "program": "dft", "energy_above_hull_meV_per_atom": 109, "magnetic_order": "ferromagnetic", "kind_of_order_is_decided_in_this_method": false}, "notes_on_the_results": {"notes": ["With 2% less and more volume (steps of 0.02 in ln V), and the shape and atoms relaxed, in the same magnetic order, the pressure changes by +1.64 and −1.51 GPa, which is a bulk modulus of 78.8 GPa. Each 1% of volume changes a by 0.30% and c by 0.41%.", "The integral of the spin density's size, which is 0.05 μB per atom, changes by −9.04% when squeezed and by +6.22% when stretched, so d ln m/d ln V is 3.81. The net moment changes by −0.021 and +0.014 μB per formula unit.", "The remaining notes are on the crystal's structure and ground state.", "The magnetic order is undecided, since the lowest states are too close to rank with confidence. DFT often gives a metal weak moments that the real one lacks, so this one's may not be real."]}, "run_times": {"this_property": ["r²SCAN relaxation in a fixed cell, 5 runs (6 atoms, 882 k-points, spin-polarised): from 15 s (1 step) to 35 s (4 steps) on 16 vCPUs (Intel Xeon), summing to 2.0 min."]}}